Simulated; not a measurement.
{"formula": "AsOF3", "space_group": "P1", "property": "Seebeck coefficient against doping and temperature", "of": {"carriers": "holes"}, "method": {"name": "Boltzmann equation at a constant relaxation time, on HSE06's bands with spin–orbit coupling, as our own script fitted them to its levels and r²SCAN's", "program": "The DFT code and BoltzTraP2 26.3.1", "known_error": "In our only tests with gaps over 1 eV in r²SCAN, on three oxides and TiCoSb, whose gaps reach 2.2 eV, it fell short of all 14 measured coefficients, typically by a third."}, "notes": ["BoltzTraP2 interpolated the bands from 291 k-points that symmetry leaves distinct, and misses further points near the edges by about 1 meV.", "Each mass is that of one parabolic band with as many holes and the same conductivity or Seebeck coefficient.", "While one sign of carrier conducts, the coefficient depends on how the relaxation time changes with energy, and not on its length. The second set of values has scattering in proportion to the density of states, which in doped crystals missed measurements by more, nearly always falling short, and sometimes had the wrong sign.", "Doping only moves the Fermi level in the static crystal's bands, which is crude at 10²¹ per cm³. Phonon drag and polarons are left out, and whether the crystal can be so doped or so heated isn't calculated.", "The remaining notes are on the crystal's structure and ground state.", "The gap of a halide in r²SCAN+rVV10 is typically 25 to 35% too narrow, by our tests."], "caution": "Some of these results are doubtful; see the notes after them.", "structure": {"cell": {"a": 5.243, "b": 5.217, "c": 5.27, "alpha": 87.98, "beta": 89.53, "gamma": 118.24}, "sites": [["As", "1a", 0, 0, 0], ["As", "1a", 0.4631, 0.8789, 0.6945], ["O", "1a", 0.1859, 0.7917, 0.8968], ["O", "1a", 0.6999, 0.7674, 0.7862], ["F", "1a", -0.1579, 0.7373, 0.237], ["F", "1a", 0.2812, 0.2141, 0.1847], ["F", "1a", 0.6341, 0.2287, 0.5958], ["F", "1a", 0.3281, 0.7146, 0.4262], ["F", "1a", 0.7966, 0.168, 0.0846], ["F", "1a", 1.1552, 0.2447, 0.7416]], "relaxed_in": "r²SCAN+rVV10", "starting_structure": "a guess, made by putting other elements into another crystal's structure, and relaxing or resizing it with learned potentials"}, "values": {"net_doping_per_cm3": [1e+18, 1e+19, 1e+20, 1e+21], "seebeck_coefficient_microvolt_per_K": {"300 K": [698, 500, 303, 120], "600 K": [765, 567, 369, 173], "900 K": [795, 596, 398, 199]}, "seebeck_coefficient_with_scattering_by_density_of_states_microvolt_per_K": {"300 K": [641, 444, 252, 89], "600 K": [726, 528, 330, 139], "900 K": [765, 566, 368, 171]}, "seebeck_coefficient_by_axis_microvolt_per_K": {"best conducting": {"300 K": [700, 502, 306, 123], "600 K": [768, 570, 372, 176], "900 K": [796, 598, 399, 200]}, "second": {"300 K": [694, 496, 300, 112], "600 K": [752, 553, 355, 155], "900 K": [778, 580, 381, 181]}, "third": {"300 K": [674, 476, 281, 120], "600 K": [795, 597, 401, 221], "900 K": [853, 655, 458, 265]}}, "conductivity_over_relaxation_time_1e18_per_ohm_m_s": {"300 K": [0.0081, 0.081, 0.8, 7.2], "600 K": [0.0063, 0.063, 0.63, 5.7], "900 K": [0.0049, 0.049, 0.49, 4.5]}, "conductivity_over_relaxation_time_by_axis_1e18_per_ohm_m_s": {"best conducting": {"300 K": [0.017, 0.17, 1.6, 15], "600 K": [0.013, 0.13, 1.3, 12], "900 K": [0.01, 0.1, 1.0, 9.6]}, "second": {"300 K": [0.0068, 0.068, 0.67, 5.9], "600 K": [0.0049, 0.049, 0.49, 4.3], "900 K": [0.0036, 0.036, 0.35, 3.1]}, "third": {"300 K": [0.00095, 0.0095, 0.091, 0.68], "600 K": [0.00074, 0.0074, 0.074, 0.69], "900 K": [0.00071, 0.0071, 0.071, 0.71]}}, "fermi_level_below_the_valence_band_top_eV": {"300 K": [-0.15, -0.09, -0.02, 0.06], "600 K": [-0.35, -0.23, -0.11, 0.02], "900 K": [-0.58, -0.4, -0.22, -0.03]}, "conductivity_mass_in_electron_masses": {"300 K": [3.5, 3.5, 3.5, 3.9], "600 K": [4.4, 4.4, 4.5, 4.9], "900 K": [5.7, 5.7, 5.8, 6.3]}, "seebeck_mass_in_electron_masses": {"300 K": [4.9, 4.9, 4.9, 4.5], "600 K": [4.1, 4.1, 4.1, 3.8], "900 K": [3.4, 3.4, 3.4, 3.2]}, "highest_power_factor_over_relaxation_time_1e10_W_per_m_K2_s": {"300 K": 11, "600 K": 17, "900 K": 18}, "doping_at_that_power_factor_per_cm3": {"300 K": 5e+20, "600 K": 9e+20, "900 K": 1e+21}, "seebeck_coefficient_at_that_power_factor_microvolt_per_K": {"300 K": 166, "600 K": 186, "900 K": 199}, "gap_of_these_bands_eV": 5.9}, "ground_state": {"method": "r²SCAN+rVV10", "program": "dft", "energy_above_hull_meV_per_atom": 6, "magnetic_order": "none"}, "notes_on_the_results": {"notes": ["The bands are r²SCAN's, corrected by a fit to HSE06's own levels at 60 k-points. Near the edges the fit misses a point that is left out of it by about 2 meV, on average.", "The bands have a gap of 5.90 eV, against a gap of 4.49 eV in r²SCAN with spin–orbit coupling.", "Within 0.3 eV of their top, the valence bands have maxima at Γ (one valley).", "The values without an axis are for grains of all orientations side by side. In so low a symmetry the axes are the conductivity's principal ones, which are found anew at each doping and temperature. It can conduct under 5% as well along the third as it does at best, so the coefficient there is of little use.", "The highest power factor is sought among the dopings of 10¹⁷ to 10²¹ per cm³ that give the coefficient the carriers' own sign, and leave the Fermi level within 0.5 eV of the gap. At 900 K it is still rising at one of those limits.", "The remaining notes are on the crystal's structure and ground state.", "The crystal's relaxation moved far from the starting structure.", "The crystal lies 6 meV per atom above another structure of this formula, one from our own calculations in space group P-1, made of separate As₄O₄F₁₂ molecules."]}, "run_times": {"this_property": ["r²SCAN single point (10 atoms, 90 k-points): 9 s on 4 vCPUs (AMD EPYC).", "r²SCAN single point (10 atoms, 7×7×7 k-mesh): 11 s on 16 vCPUs (AMD EPYC).", "r²SCAN single point with band energies (10 atoms, 90 k-points, bands at 258 k-points): 13 s on 16 vCPUs (AMD EPYC).", "r²SCAN single point with band energies (10 atoms, 90 k-points, bands at 7 k-points): 11 s on 4 vCPUs (AMD EPYC).", "r²SCAN+SOC single point with band energies, 5 runs (10 atoms, 90 k-points): from 11 s (bands at 19 k-points) to 28 s (bands at 172 k-points) on 16 vCPUs (AMD EPYC), summing to 82 s.", "Gaussian-process model of a hybrid's correction to the bands, 3 runs: 2 to 3 s each on 4 vCPUs (Intel Xeon), summing to 8 s.", "HSE06+SOC single point with band energies, 2 runs (10 atoms, 36 k-points, light settings): 53 s (bands at 23 k-points) and 76 s (bands at 18 k-points) on 16 vCPUs (AMD EPYC).", "BoltzTraP2, band interpolation and Boltzmann transport (10 atoms, 14 bands, 291 irreducible k-points): 14 s on 4 vCPUs (Intel Xeon).", "BoltzTraP2, band interpolation and search for valleys (10 atoms, 14 bands, 291 irreducible k-points): 7 s on 4 vCPUs (Intel Xeon).", "Together these used 66 vCPU-minutes."]}}